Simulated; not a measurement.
{"formula": "Zr4CrBi2", "space_group": "I4/mcm", "property": "magnetocrystalline anisotropy and orbital moments", "method": {"name": "r²SCAN with spin–orbit coupling, in the projected form, by second variation, summed by tetrahedra", "program": "dft", "known_error": "On 20 ferromagnetic metals in our tests, given their measured structures and orders, it had the measured easy direction for 16 and the anisotropy constant within a factor of two for 10, but another order can reverse its sign. r²SCAN has no unique form for spins that can tilt. On 60 random magnets with small cells, in the DFT code but with smearing, older PAW data and coarser k-meshes, the spin–orbit part in its multicollinear form, which we trust less, differed from the projected form's by a median of 21%, and had the other sign for 6. In the projected form, second variation came within 10% of self-consistent runs for 56 of the 58 of those that had both."}, "notes": ["With so heavy an element, second variation can be a third off a self-consistent result.", "The anisotropy is for 0 K, and includes the dipolar energy. We haven't tested the orbital moments against measurements.", "The remaining notes are on the crystal's structure and ground state.", "r²SCAN puts the magnetic metals Cr, Fe and Co too low in energy beside many of their compounds, so one that has been made can seem unstable, most of all where that element is among its competing phases.", "r²SCAN can give a metal moments that are too large, or that the real one lacks, and can choose the wrong order."], "values": {"anisotropy_constant_MJ_per_m3": 1.15, "anisotropy_energy_meV_per_magnetic_atom": 1.2, "easy_axis": "c", "direction_is_clear_of_the_k_point_error": true, "orbital_moments_μB": {"spins along c": {"Zr": -0.014, "Cr": -0.014, "Bi": 0.01}, "spins along a": {"Zr": -0.016, "Cr": -0.021, "Bi": 0.01}}}, "structure": {"cell": {"a": 11.09, "c": 5.536}, "sites": [["Zr", "16k", 0.0809, 0.1963, 0], ["Cr", "4a", 0, 0, 0.25], ["Bi", "8h", 0.1414, 0.6414, 0]], "relaxed_in": "r²SCAN", "starting_structure": "a guess, made by putting other elements into another crystal's structure, and relaxing or resizing it with learned potentials"}, "ground_state": {"method": "r²SCAN", "program": "dft", "energy_above_hull_meV_per_atom": 7, "magnetic_order": "ferrimagnetic"}, "notes_on_the_results": {"notes": ["Spin–orbit coupling is added to the collinear state by second variation. In r²SCAN the spin moments within atomic spheres are Zr 0.27, Cr −1.88, Bi −0.04 μB.", "The easy axis is c. Spins at right angles to it, along a, cost 1.22 meV per magnetic atom more, so K = 1.15 MJ/m³, to within about 0.04 from the k-points and how they are summed.", "In meV per magnetic atom, the energy along a less that along c is made of +1.13 from spin–orbit coupling in second variation with smearing, +0.06 from removing the smearing and +0.03 from the dipolar fields between the atoms (without a sample's shape). Half the change in each element's spin–orbit energy is Zr −0.16, Cr +0.06, Bi +1.07. That splits what two elements cause together equally between them, and would add up to the first part if second order were exact.", "Orbital moments are means over a site's atoms, projected on orthogonalised (Löwdin) atomic orbitals, in second variation, and positive where parallel to the atom's spin.", "The dipolar part is summed over the spin density of the run without spin–orbit coupling. It leaves out each atom's field on itself, taking an atom to be all the points that lie nearest to it.", "In its projected form, r²SCAN sees the spin density only along the direction that is being tested, so a tilt of the spins away from that direction has no exchange field.", "The finest k-mesh has 1,536 points. The directions' energies are summed on it by tetrahedra, which have no smearing but converge more slowly with the k-mesh. The density, the spin and orbital moments and the elements' shares have a Gaussian smearing of 0.1 eV. The PAW data and the cutoff, of 528 eV, are the defaults of the DFT code."]}, "run_times": {"this_property": ["r²SCAN single point (14 atoms, 192 k-points, spin-polarised): 90 s on 8 vCPUs (Intel Xeon).", "NumPy and SciPy, dipolar sum over the spin density: 10 s on 8 vCPUs (Intel Xeon).", "r²SCAN single point with force-theorem magnetic anisotropy, continued from the converged state (14 atoms, 192 k-points, 1,536-point k-mesh for the non-self-consistent bands, spin-polarised): 9.7 min on 8 vCPUs (Intel Xeon).", "Together these used 91 vCPU-minutes."]}}